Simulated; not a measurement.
{"formula": "Cs3ZnH5", "space_group": "I4/mcm", "property": "point defect", "of": {"defect": "Cu on Zn's site"}, "method": {"name": "r²SCAN supercell at one k-point, searched from several starting structures in PBEsol, corrected for its size, and set against HSE06's band edges", "program": "VASP 6.6.1, with our DFT code for the band edges and the permittivity, and pydefect 0.10.1 for the correction", "known_error": "Twenty-nine levels of Ti to Cu, nearly all in tetrahedral semiconductors, were 0.2 eV from measured ones on average, but both in gaps of over 3.5 eV were 0.8 too high; formation energies were 0.5 eV off for Schottky and Frenkel pairs, nearly all in halides, and a like calculation of neutral oxygen vacancies was 0.8 eV off."}, "notes": ["Charges from +3 to −3 were calculated, in a supercell of 72 atoms whose images lie 11.7 Å apart. There, at one mean-value k-point, away from Γ, VASP relaxed 24 defect structures with PBEsol, and then, with r²SCAN, the best at each charge that the defect held. A relaxation stops, often at its first step in the second functional, once it is predicted to gain under 4 meV more in the first or 8 meV in the second, and that gain is counted. One that runs out of steps may have up to 50 meV left. The size correction (after Kumagai and Oba) uses a static permittivity of 8.0 to 8.6 by axis.", "Where Cu has a partly filled d or f shell, its levels are less sure, since r²SCAN misplaces such a shell.", "The remaining notes are on the crystal's structure and ground state.", "The gap in r²SCAN is typically 20 to 30% too narrow, by our tests."], "caution": "Some of these results are doubtful; see the notes after them.", "structure": {"cell": {"a": 8.246, "c": 12.206}, "sites": [["Cs", "4a", 0, 0, 0.25], ["Cs", "8h", 0.1781, 0.6781, 0], ["Zn", "4b", 0, 0.5, 0.25], ["H", "4c", 0, 0, 0], ["H", "16l", 0.1149, 0.6149, 0.3297]], "relaxed_in": "r²SCAN", "starting_structure": "a calculated one from the Materials Project"}, "values": {"host_band_gap_eV": 3.71, "stable_charges": [1, 0, -1], "transition_levels": [{"charges": "+1/0", "above_valence_band_eV": 1.38, "below_conduction_band_eV": 2.32}, {"charges": "0/-1", "above_valence_band_eV": 1.46, "below_conduction_band_eV": 2.24}], "formation_energy_with_fermi_level_at_valence_band_top_eV": {"+2": 0.88, "+1": 0.1, "0": 1.48, "-1": 2.94}, "formation_energy_with_fermi_level_in_mid_gap_eV": 1.09, "growth_for_these_energies": {"chemical_potentials_from_elements_at_0_K_eV": {"Cu": 0.0, "Zn": -0.31}, "in_equilibrium_with": ["elemental Cs", "elemental Cu", "solid Cs₂ZnH₄ from the Materials Project"]}, "unpaired_electrons": {"+1": 0, "0": 1, "-1": 0}, "capture_of_a_carrier": {"charge_before": 0, "captures": "electron", "zero_phonon_line_eV": 2.24, "relaxation_energy_eV": 1.25, "mean_phonon_energy_meV": 80, "huang_rhys_factor": null, "classical_barrier_to_nonradiative_capture_eV": 0.2, "emission_peak_if_radiative_eV": 0.99, "emission_width_at_300_K_eV": 0.78}}, "ground_state": {"method": "r²SCAN", "program": "our DFT code", "energy_above_hull_meV_per_atom": 0, "magnetic_order": "none"}, "notes_on_the_results": {"notes": ["Aligned by the mean electrostatic potential, HSE06's valence-band top lies 0.46 eV below r²SCAN's, and its conduction-band bottom 0.15 eV above r²SCAN's, whose gap is 3.10 eV with the supercell's settings. Unless it is said below, a deep level stays put while those edges move, so its depth changes by that edge's shift.", "At a charge of −1, it has 4 H at 1.66 Å, where Zn had 4 H at 1.66 Å. At a charge of 0, with one unpaired electron and 66% of the atoms' spin on one Cu, it has 4 H at 1.58 Å, where Zn had 4 H at 1.66 Å. At a charge of +1, it has 4 H at 1.49 Å, where Zn had 4 H at 1.66 Å, and 2 H atoms have moved 0.9 to 1.2 Å off their sites.", "By these energies the crystal can't form from H₂ at 1000 K and 1 bar (−0.71 eV for H), so the growth that needs the least of that gas is taken, whether or not it is the best.", "At a charge of 0 the defect can capture an electron from the conduction-band bottom, which frees 2.24 eV. The atoms then move, by 8.0 amu^½ Å in mass-weighted distance, and give 1.25 eV to phonons, so the emission peaks at 0.99 eV. Of that relaxation, 0.35 eV is the correction for the cell's size, mostly for the ions' polarisation beyond it. The motion and its forces are only those within the cell. By the forces that set off that motion, the phonons' mean energy is 80 meV, and so the Huang–Rhys factor is 16. That makes the band 0.75 eV wide at half its height in the cold, and 0.78 eV at 300 K. The two states' parabolas cross 0.20 eV up, which is the classical barrier to capture without light. Any error in HSE06's gap passes into these energies. Stiff modes rule the phonons' mean energy, and far softer ones the atoms' motion, so that Huang–Rhys factor can't be trusted. This isn't the light of a transition within Cu's own d or f shells, which wasn't calculated. In our tests in GaN, this method's emission peaks were 0.15 to 0.9 eV too low.", "With the Fermi level at the valence-band top, the formation energy is 2.46 eV at a charge of +3. By these runs that charge is never stable, and in a larger cell the defect may not keep it.", "With the Fermi level less than 0.76 eV below the conduction-band bottom its energy is below zero, so it would form until it had pushed the Fermi level back.", "At a charge of +2, where it isn't stable, the last carriers may be the band's own, which only so small a cell holds near the defect. The charge 0 is stable by only 0.04 eV, which is within this method's error, so it may not be stable at all. Each charge's spin was chosen at a k-point that splits degenerate levels, and in PBEsol unless another came close there, so a higher one may be the true one. Only the nearest neighbours are listed, so longer bonds may be left out. HSE06 often makes so wide a gap too narrow, by a few tenths of an eV or, in the widest, by over 2 eV, so levels may lie further from one edge or both than is given, and one just inside the true gap may be missed. The edges' error also passes into the formation energies of charged states, and of those with a shallow or localised carrier."]}, "run_times": {"this_property": ["Our DFT code, r²SCAN single point (18 atoms, 3×3×3 k-mesh): 7 s on 4 vCPUs (AMD EPYC).", "Our DFT code, HSE06 single point (18 atoms, 16 k-points): 36 s on 16 vCPUs (AMD EPYC).", "Our DFT code, r²SCAN single point with band energies (18 atoms, 75 k-points, bands at 4 k-points): 10 s on 4 vCPUs (AMD EPYC).", "Our DFT code, r²SCAN DFPT Γ-point phonons, permittivity and Born charges with their ground state (18 atoms, 3×3×3 k-mesh, further k-points of its own for the field's response): 28 s on 16 vCPUs (AMD EPYC).", "pydefect, finite-size charge corrections, 27 runs: 2 to 3 s each on 4 vCPUs, summing to 62 s.", "Its runs, timed or not, include those on the perfect crystal, and any on an element, but not those behind its hull of competing phases."]}}